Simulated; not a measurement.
{"material": "GaN with Y on 50% of the cation sites, stress-free", "series": ["GaN with 24 X on cation sites, in a cell of 48 formula units, stress-free: the element X changes", "GaN with n Y on cation sites, in a cell of 48 formula units, stress-free: the number n changes"], "method": "Plane-wave PAW DFT in our DFT code, with static nuclei, in a neutral periodic cell of 48 formula units, Ga24Y24N48. Structures were searched with the learned potential PET-MAD, which also proposed the steps, and relaxed on r²SCAN+rVV10's forces at the k-point (¼, ¼, ¼). Values in r²SCAN, PBEsol and LDA are each relaxed again in that functional, on its own lattice, and HSE06's are single points on the r²SCAN+rVV10 structures. Energies, gaps and charges are taken on four k-points that include Γ, after a search for lower electronic states, which also tries spin in the main method, and in the others if the gap is narrow. A gap is between the last filled and the first empty level there, a defect's included. The smooth cutoff is centred at 570 eV, or 510 eV in HSE06. The cell's size and c/a are free, and it keeps its hexagonal shape. The cations are in one fixed quasi-random arrangement. Coordinations are Hoppe's effective ones, with their weighted bond lengths. The dopants' and vacancies' sites aren't searched again in the reversed state, so it can differ in energy. Uniform reversal is a climbing elastic band on which the columns of atoms along c are held in step. The atoms are otherwise free. A barrier is its top over the starting state. That top wasn't tested for a second unstable direction, so a lower way may lie beside it. The polarisation is half the charge that a reversal moves along c, by Berry phases. Those phases, and the images' and the reversed state's energies, are at (¼, ¼, ¼). The steepest slope is the field along c at which the band's own path would run downhill throughout. Nothing is relaxed in a field, so it only estimates the intrinsic coercive field. Real films switch by nuclei and moving walls, at lower fields. The free path holds no atoms, and its barrier depends on the cell's size. It was searched with PET-MAD, on which its way between the saddles rests. The other methods have only the saddle that is highest in the main one.", "known_errors": ["The checks against measurements give mean differences, for r²SCAN+rVV10 unless another method is named. Our marks were set beforehand. A value's is in brackets, and changes between compositions or stresses have to be within 50% of their size, with 80% going the right way.", "The polarisation, against the remanent one of AlScN, AlBN, AlYN, AlGdN, GaScN and ZnMgO films: 7% off on 15 values (mark 10%); the changes are 37% off; 6 of 6 go the right way. This met our marks.", "The steepest slope of a uniform reversal's energy against its polarisation, in stress-free cells, against alloy films' coercive fields: 4.0 times as large on 9 values (mark 50%). This missed our marks. In clamped AlScN it's 6 times. Films switch by nuclei and moving walls.", "That slope's relative changes, against those of coercive fields: the changes are 39% off; 12 of 14 go the right way. This met our marks.", "Barriers have no measured values. Other dopants weren't checked, nor the effects of vacancies.", "VASP's r²SCAN+rVV10 differs by 1% on 6 barriers (of 228 meV per formula unit on average).", "In undoped crystals, on 24 barriers (of 409 meV per formula unit on average), the differences from the RPA are 3% for r²SCAN+rVV10, 4% for r²SCAN, 8% for PBEsol, 4% for LDA and 2% for HSE06.", "The free path is searched twice, the second time harder, and the lower sound one is kept. ", "Our DFT code warns that the Berry phases' mesh is coarse, but 2×2×4 k-points changed 7 polarisations by 0.2% at most.", "Another quasi-random arrangement of the dopants changed 12 uniform barriers by 4% on average, and 19 meV per formula unit at most."], "starting_state": {"r²SCAN+rVV10": {"a_A": 3.569, "c_A": 5.198, "c_over_a": 1.456, "mean_u": 0.4097, "least_and_most_buckling_of_a_column_A": [0.21, 0.7], "volume_per_cation_site_A3": 28.66, "by_element": {"Ga": {"coordination": 3.8, "bond_A": 1.971, "bader_charge_e": 1.59}, "Y": {"coordination": 4.2, "bond_A": 2.267, "bader_charge_e": 1.98}, "N": {"coordination": 3.5, "bond_A": 2.071, "bader_charge_e": -1.78}}}, "gap_eV": {"r²SCAN+rVV10": 2.19, "HSE06": 2.94}}, "uniform_reversal": {"by the layered hexagonal structure": {"motion": "Each buckled layer flattens, and buckles the other way.", "barrier_meV_per_formula_unit": {"r²SCAN+rVV10": 142.6, "r²SCAN": 149.4, "PBEsol": 123.9, "LDA": 126.7, "HSE06": 146.6}, "polarisation_uC_per_cm2": {"r²SCAN+rVV10": 82.8, "r²SCAN": 83.7, "PBEsol": 83.4, "LDA": 83.9}, "steepest_slope_as_a_field_there_and_back_MV_per_cm": {"r²SCAN+rVV10": [14.7, 14.4], "r²SCAN": [14.8, 14.7], "PBEsol": [12.8, 12.7], "LDA": [13.4, 13.5]}, "reversed_state's_energy_meV_per_formula_unit": {"r²SCAN+rVV10": 11.0, "r²SCAN": 12.8, "PBEsol": 8.3, "LDA": 7.8}, "r²SCAN+rVV10": {"anions'_mean_travel_against_the_cations_A": 0.955, "effective_charge_of_an_anion_over_that_travel_e": -3.1, "images": {"charge_switched_uC_per_cm2": [0.0, 3.9, 10.2, 20.9, 38.2, 60.1, 84.0, 110.1, 132.9, 148.9, 158.3, 164.8, 165.6], "energy_meV_per_formula_unit": [0.0, 3.1, 16.0, 43.4, 85.5, 125.8, 142.2, 123.4, 80.9, 41.9, 18.7, 9.9, 11.0], "largest_force_left_eV_per_A": 0.07}}, "top": {"r²SCAN+rVV10": {"a_A": 3.66, "c_A": 4.843, "c_over_a": 1.323, "mean_u": 0.5025, "least_and_most_buckling_of_a_column_A": [-0.03, 0.01], "volume_per_cation_site_A3": 28.09, "by_element": {"Ga": {"coordination": 3.5, "bond_A": 1.991, "bader_charge_e": 1.58}, "Y": {"coordination": 4.6, "bond_A": 2.289, "bader_charge_e": 1.98}, "N": {"coordination": 3.6, "bond_A": 2.103, "bader_charge_e": -1.78}}}, "gap_eV": {"r²SCAN+rVV10": 1.53, "HSE06": 2.2}}}}, "lowest_free_path_found": {"search": "PET-MAD relaxed 10 paths, towards 1 reversed state. The one that was kept, by its r²SCAN+rVV10 top, began as the route by the layered hexagonal structure, taken by single columns. It has 21 high summits in PET-MAD, of which r²SCAN+rVV10 refined 1.", "barrier_meV_per_formula_unit": {"r²SCAN+rVV10": 38.8, "r²SCAN": 37.6, "PBEsol": 36.5, "LDA": 37.6, "HSE06": 36.8}, "r²SCAN+rVV10": {"barrier_eV_per_cell": 1.86, "barrier_over_the_lowest_uniform_one": 0.27, "columns_at_the_top": {"under a fifth of the way": 8, "on their way": 4, "over four fifths of the way": 12}}, "top": {"r²SCAN+rVV10": {"a_A": 3.588, "c_A": 5.17, "c_over_a": 1.441, "mean_u": 0.5151, "least_and_most_buckling_of_a_column_A": [-0.65, 0.7], "volume_per_cation_site_A3": 28.81, "by_element": {"Ga": {"coordination": 3.8, "bond_A": 1.968, "bader_charge_e": 1.59}, "Y": {"coordination": 4.3, "bond_A": 2.279, "bader_charge_e": 1.99}, "N": {"coordination": 3.4, "bond_A": 2.071, "bader_charge_e": -1.79}}}, "gap_eV": {"r²SCAN+rVV10": 1.99, "HSE06": 2.7}}}, "changes": {"from": "GaN, stress-free", "the barrier to uniform reversal by the layered hexagonal structure, in meV per formula unit": {"r²SCAN+rVV10": -347.6, "r²SCAN": -346.0, "PBEsol": -344.2, "LDA": -360.3, "HSE06": -343.1, "methods_agree_on_the_sign": "yes"}, "the barrier on the lowest free path found, in meV per formula unit": {"r²SCAN+rVV10": -87.4, "r²SCAN": -82.4, "PBEsol": -82.0, "LDA": -89.0, "HSE06": -79.6, "methods_agree_on_the_sign": "yes"}, "the polarisation that reverses by the layered hexagonal structure, in μC/cm²": {"r²SCAN+rVV10": -51.4, "r²SCAN": -49.8, "PBEsol": -50.3, "LDA": -52.7, "methods_agree_on_the_sign": "yes"}}, "r²SCAN+rVV10_structure_at_the_top_by_the_layered_hexagonal_structure": {"cell_A": [[10.981, 0.0, 0.0], [0.0, 12.679, 0.0], [0.0, 0.0, 9.685]], "fractional_positions": {"Ga": "0.9984 0.0139 0.9676; 0.1549 0.2419 0.9731; 0.9959 0.0090 0.4804; 0.1505 0.2511 0.4804; 0.9876 0.1787 0.7104; 0.1436 0.4093 0.7170; 0.9947 0.6679 0.2250; 0.9865 0.4954 0.4741; 0.9887 0.6567 0.7212; 0.3463 0.1822 0.2362; 0.4965 0.4137 0.2315; 0.5165 0.2574 0.4871; 0.5132 0.9158 0.2268; 0.5130 0.9643 0.7280; 0.8365 0.2494 0.9798; 0.6772 0.0015 0.4881; 0.8334 0.2504 0.4762; 0.6814 0.1774 0.7254; 0.8407 0.4107 0.7133; 0.6727 0.4908 0.9807; 0.8354 0.9046 0.2430; 0.6762 0.4928 0.4766; 0.8312 0.7309 0.4839; 0.6852 0.6455 0.7251", "Y": "0.9967 0.1596 0.2351; 0.1527 0.4016 0.2319; 0.9869 0.4913 0.9661; 0.1506 0.7605 0.9717; 0.1603 0.9314 0.2296; 0.1417 0.7517 0.4773; 0.1650 0.9379 0.7209; 0.3448 0.0165 0.9769; 0.5160 0.2570 0.9793; 0.3544 0.0191 0.4750; 0.3323 0.2003 0.7198; 0.5209 0.4302 0.7248; 0.3244 0.4799 0.9769; 0.5051 0.7376 0.9495; 0.3270 0.6652 0.2277; 0.3280 0.4779 0.4756; 0.5098 0.7475 0.5034; 0.3119 0.6493 0.7238; 0.6859 0.0001 0.9747; 0.6649 0.1587 0.2466; 0.8220 0.4169 0.2373; 0.8353 0.7484 0.9718; 0.6668 0.6626 0.2322; 0.8405 0.9175 0.7072", "N": "0.9756 0.9906 0.2411; 0.1833 0.2251 0.2545; 0.9912 0.1679 0.4786; 0.1356 0.4087 0.4687; 0.9957 0.0283 0.7116; 0.1365 0.2585 0.7021; 0.9955 0.1708 0.9714; 0.1482 0.3897 0.9851; 0.9922 0.5180 0.2252; 0.1446 0.7537 0.2287; 0.9789 0.6482 0.4923; 0.1623 0.9383 0.4756; 0.9954 0.4935 0.7213; 0.1375 0.7557 0.7227; 0.9971 0.6608 0.9581; 0.1584 0.9458 0.9781; 0.3724 0.0147 0.2284; 0.4961 0.2604 0.2311; 0.3490 0.1971 0.4840; 0.5218 0.4112 0.4857; 0.3465 0.0232 0.7248; 0.5307 0.2536 0.7366; 0.3204 0.1925 0.9738; 0.5158 0.4288 0.9722; 0.3364 0.4823 0.2304; 0.4958 0.7672 0.2324; 0.3209 0.6602 0.4780; 0.5279 0.9249 0.5275; 0.3069 0.4708 0.7252; 0.5120 0.6822 0.7247; 0.3193 0.6599 0.9765; 0.5104 0.9131 0.9262; 0.6729 0.9762 0.2366; 0.8312 0.2485 0.2507; 0.6697 0.1657 0.4831; 0.8336 0.4123 0.4782; 0.6792 0.0250 0.7292; 0.8344 0.2562 0.7076; 0.6921 0.1710 0.9884; 0.8155 0.3997 0.9759; 0.6429 0.4893 0.2417; 0.8466 0.7514 0.2342; 0.6808 0.6513 0.4727; 0.8351 0.9135 0.4768; 0.7027 0.4983 0.7181; 0.8293 0.7339 0.7198; 0.6752 0.6413 0.9874; 0.8634 0.9220 0.9739"}}, "run_times": ["one route's r²SCAN+rVV10 relaxations and elastic bands in our DFT code, with starts and steps from PET-MAD (96 atoms): 1,202 s on 4 vCPUs (AMD EPYC).", "a search for paths with PET-MAD, and its r²SCAN+rVV10 saddles in our DFT code (96 atoms): 2,814 s on 8 vCPUs (AMD EPYC).", "a search for paths with PET-MAD, and its r²SCAN+rVV10 saddles in our DFT code (96 atoms): 5,037 s on 16 vCPUs (AMD EPYC).", "r²SCAN+rVV10 single points in our DFT code, with a search for lower electronic states and Bader charges (96 atoms): 557 s on 16 vCPUs (AMD EPYC).", "the phases, bands and saddle relaxed again in r²SCAN, in our DFT code, with steps from PET-MAD (96 atoms): 814 s on 8 vCPUs (AMD EPYC).", "r²SCAN single points in our DFT code, with a search for lower electronic states (96 atoms): 178 s on 16 vCPUs (AMD EPYC).", "the phases, bands and saddle relaxed again in PBEsol, in our DFT code, with steps from PET-MAD (96 atoms): 461 s on 8 vCPUs (AMD EPYC).", "PBEsol single points in our DFT code, with a search for lower electronic states (96 atoms): 70 s on 16 vCPUs (AMD EPYC).", "the phases, bands and saddle relaxed again in LDA, in our DFT code, with steps from PET-MAD (96 atoms): 688 s on 8 vCPUs (AMD EPYC).", "LDA single points in our DFT code, with a search for lower electronic states (96 atoms): 84 s on 16 vCPUs (AMD EPYC).", "HSE06 single points in our DFT code, with a search for lower electronic states (96 atoms): 50 s on one H200.", "r²SCAN+rVV10 single points in our DFT code, with a search for lower electronic states and Berry phases (96 atoms): 511 s on 8 vCPUs (AMD EPYC).", "r²SCAN single points in our DFT code, with a search for lower electronic states and Berry phases (96 atoms): 356 s on 16 vCPUs (AMD EPYC).", "PBEsol single points in our DFT code, with a search for lower electronic states and Berry phases (96 atoms): 86 s on 16 vCPUs (AMD EPYC).", "LDA single points in our DFT code, with a search for lower electronic states and Berry phases (96 atoms): 94 s on 16 vCPUs (AMD EPYC)."]}